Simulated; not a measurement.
{"film": "amorphous In–Ga–Sn oxide (In:Ga:Sn = 4:1:1)", "defect": "one H in an oxygen vacancy", "series": "Single H atoms in oxygen vacancies in amorphous In–Ga–Sn oxide (In:Ga:Sn = 4:1:1), from site to site", "method": "Plane-wave PAW DFT in our DFT code, at the one k-point (¼, ¼, ¼) and at the film's own fixed lattice. r²SCAN found the structures, with the middle of a smooth cutoff at 330 eV in the searches and then at 540 eV. HSE06, DD-PBE0 and HISS are single points at those structures, at 510 eV. DD-PBE0 has 1/ε∞ = 0.254 of exact exchange, by the film's calculated ε∞, and HISS is a double range-separated hybrid. An even number of electrons was relaxed without spin, and then tested for a lower magnetic state in r²SCAN, but in the hybrids only at saddles with a narrow gap. \"HSE06, relaxed\" is no single point, but has each structure converged again in HSE06. At each charge DFT relaxed starting structures about the site, and for a full shell that stayed there a learned potential proposed more. The lowest form at the site was taken, which needn't be the lowest in the cell. Where hops were searched, it then settled, step by step, into any lower minimum that it reaches with its electrons kept, either over less than 0.2 eV or, if that minimum is no hop away, by a way no higher than its lowest hop. Values are for the settled form unless they say otherwise. Only forms with the H on metal were searched, and a hydroxyl beside trapped electrons may lie lower, as one did by 1.1 eV in r²SCAN in a cell of amorphous SnO₂. Further electrons count as the defect's if a metal within 4.2 Å of the H has a good share of them, so their trap may be a new bond beside it. Some starts at −1 moved metals, an O or the H by 1 to 3 Å to make room for one, and how fast such a form arises is unknown. The learned potential followed up only the first round of those starts, and only where that gave a new or lower form. A formation energy has the Fermi level at the conduction edge, counts O from ½O₂ and H from ½H₂ at rest, and has Kumagai and Oba's correction for a charge's images. A level (q/q′) is the Fermi level at which those charges tie. Levels are counted from the same method's conduction edge in the perfect cell, with its atoms at rest, so a negative one is in the gap and a positive one in the band. That edge is at Γ, from a 2×2×2 mesh. Electrons that spread over more than a quarter of the atoms are the band's, and give no value. Atoms' shares and charges, lengths and harmonic wavenumbers are r²SCAN's. A free energy adds the ideal gas and three modes for each atom that comes or goes, and no other change in the film's vibrations or edges. To see whether the glass itself had relaxed, each full shell's form was undone, with any missing O put back in the best of up to 25 holes. A form one hop away wasn't, and may include such a gain. It's the end of one of the lowest few hops, and others may end lower. A metal counts as bonded to O and to H within 2.65 and 2.45 Å for In, 2.35 and 2.2 Å for Ga and 2.6 and 2.35 Å for Sn. A bond to O is broken or made if it passes that by 0.15 Å on both sides. Coordinates are in Å from the O, the vacant site, the H or the middle of two H.", "film's_making": "The film is modelled by 6 cubic and periodic cells of 155 atoms, with no surface and no hydrogen of their own. They're fully oxidised (In at +3, Ga at +3, Sn at +4), so no cation dopes them, and they have no carriers. A learned potential cooled each from a melt, at 30 K/ps from 1,900 to 700 K, at no pressure. Its cations began mixed at random, and cells so small can't show whether they would separate. r²SCAN relaxed the cells to zero pressure, though a cube keeps a shear stress, mostly of 1 to 2 GPa, and aged them: it put a vacancy (neutral, and +2) or a proton at each O, or a hydride beside each metal atom, relaxed, undid that and relaxed again, and kept forms that were over 0.04 eV lower with no O–O or metal–metal bond. A wider search can still find lower ones. A sputtered or ALD film isn't made so, and its structure may differ.", "known_errors": "A random sample of defects was repeated, across some tens of amorphous oxides of In or Sn with various other cations. At the same structures, 34 r²SCAN levels differed in VASP by 0.03 eV, and 70 formation energies by 0.05 (root mean squares; 2 and 4% of the gap). From each method's conduction edge, 136 levels lay on average 0.53 eV higher in r²SCAN than in the RPA with G₀W₀'s edge, and 0.38 higher in HSE06 (20 and 14% of G₀W₀'s gap). DD-PBE0's and HISS's differed from the RPA's by 2 and 4% of it (root mean squares), though their gaps are 19 and 23% wider. None of those was a one-electron level, or that of a hydroxyl's own search. The following tests are of the same methods in amorphous In–Ga–Zn oxides, and not in this film. At 34 sites r²SCAN's search was repeated with twice the effort and another seed. Of their 60 forms, 49 kept their energy within 0.05 eV. Seven came out lower, by up to 0.4 eV (about 30% of r²SCAN's gap), and four higher, by up to 0.75. Forms in five compositions were relaxed again in cells eight times as large, in r²SCAN at the lower cutoff and with no new search. Some bare vacancies then gave their electrons to the band, and fell by 0.4 to 1.5 eV (30% of r²SCAN's gap or more), so the small cell can hold forms that a film wouldn't. They were all three neutral ones whose filled level lay within 0.3 eV of the conduction edge, three of 13 from there to 0.7, and seven of nine at +1 within 0.6, but none of 13 deeper forms. With electrons kept at the defect, 39 levels moved by 0.05 eV (root mean square; 4% of that gap), and 81 formation energies by 0.06, but 20 others, in which more than five atoms move over 0.5 Å, by 0.18 (15%). Those tests were made before starts that rearrange the film were added at −1. With about twice the starts, that form's energy then stayed within 0.05 eV at 11 of 16 sites, fell at two, by up to 0.7 eV (about half of r²SCAN's gap), and rose at three, by up to 0.5. In cells eight times as large, 20 forms with two electrons trapped beside one H were relaxed again too. Five of the nine whose filled level lay over r²SCAN's conduction edge or within 0.3 eV of it gave them to the band, but none of 11 deeper ones. With their electrons kept, their levels moved by 0.05 eV (root mean square; 3% of r²SCAN's gap).", "lab_check": "Nothing that this method gives for defects in this film has been checked against measurements. Against six measured amorphous oxides with Sn or Mg, HSE06's gaps were on average 31% too narrow, and HISS's and DD-PBE0's 12 and 15% off (root mean squares). What follows is of the same method in oxides of In, Ga and Zn alone. We found no measured thermodynamic level or formation energy of this defect in an amorphous film, so those and their trends with composition are unchecked. In crystalline ZnO, r²SCAN makes H on an O site a shallow donor, as is observed. Five of hydrogen's harmonic wavenumbers in crystalline ZnO and In₂O₃ were 5.3% from measured ones in r²SCAN (root mean square, with the stretches' anharmonicity taken out), which just misses our bar of 5%. This defect's two were 8% low and 5% high. HSE06's gap of amorphous InGaZnO₄ is 21% under measured ones, and DD-PBE0's and HISS's are 8 to 9% over.", "cell": {"atoms": "In40 Ga10 Sn10 O95", "side_Å": 12.67, "film's_density_g/cm³": 6.61}, "site": "cell 4, site 70 (In3), an O that was chosen at random, apart from its cell's others", "that_O_in_the_perfect_film": {"its_metals_(and_how_many_O_each_has)": "In at 2.10 Å (6 O), In at 2.12 Å (6 O), In at 2.20 Å (6 O)", "Bader_charge_e": -1.31, "electron's_potential_energy_over_the_mean_at_O_eV": 0.64, "atoms_within_3.5_Å_xyz": "O 0.00 0.00 0.00; In -1.11 -1.24 1.28; In 1.99 0.40 -0.62; In -1.56 0.49 -1.47; In 1.16 0.68 2.57; O -2.83 -0.75 -0.04; O -0.52 -2.89 -0.22; O -1.11 0.38 2.72; O 0.99 -1.71 2.25; O -2.08 2.18 -0.35; O 1.60 2.48 -0.88; O 2.72 0.64 1.31; O -0.09 1.24 -2.87; O -1.35 -1.41 -2.46; O 1.94 -0.96 -2.31; In 0.40 -2.46 -2.21; O 0.42 2.76 1.83; In -1.79 2.23 1.78"}, "cell's_gap_eV": {"r²SCAN": 1.07, "HSE06": 2.01, "DD-PBE0": 2.74, "HISS": 2.92, "HSE06, relaxed": 2.08}, "calculated_static_permittivity_in_the_correction": 15.8, "charges": [{"charge": "+1", "starting_structures": "26", "hydrogen_is": "H on metal", "hydrogen": [{"nearest_O_Å": 2.808, "its_metals": "In at 2.01 Å (5 O), In at 2.15 Å (5 O)", "Bader_charge_e": -0.51}], "from_the_chosen_site_Å": 0.16, "film's_change": {"furthest_move": "In by 0.26 Å"}, "atoms_within_3.5_Å_xyz": "H 0.00 0.00 0.00; In -1.16 -1.12 1.21; In 1.96 0.53 -0.70; In -1.88 0.63 -1.66; O -0.59 -2.73 -0.27; O 0.91 -1.58 2.18; O -1.15 0.50 2.63; O -2.88 -0.60 -0.11; O 2.61 0.70 1.24; In 1.15 0.82 2.61; O 1.39 2.55 -0.88; O 1.80 -0.79 -2.34; O -2.08 2.26 -0.40; O -1.42 -1.27 -2.47; O -0.29 1.36 -2.90; In 0.32 -2.36 -2.28; O 0.35 2.85 1.80; In -1.88 2.36 1.75", "H's_wavenumbers_cm⁻¹": [1046, 715, 688], "formation_energy_eV": {"r²SCAN": 2.68, "HSE06": 2.62, "DD-PBE0": 2.95, "HISS": 3.23, "HSE06, relaxed": 2.66}, "of_which_the_images'_correction_in_r²SCAN_eV": 0.1, "to_add_for_a_free_energy_eV": {"for its O, against 0.2 bar of O₂": {"100 °C": -0.38}, "for its H, against 0.05 bar of H₂": {"100 °C": 0.27, "250 °C": 0.38}, "note": "Those two gases can't be in equilibrium together. In H₂, water sets a far lower potential for O, which wasn't calculated."}}, {"charge": "0", "starting_structures": "3, of which 3 gave electrons to the conduction band", "no_form": "r²SCAN found none here, and the hybrids weren't tried."}, {"charge": "−1", "starting_structures": "67, of which 49 gave electrons to the conduction band, 1 went to another place or bonding and 2 trapped their charge elsewhere in the film", "hydrogen_is": "H on metal", "hydrogen": [{"nearest_O_Å": 2.384, "its_metals": "In at 1.93 Å (5 O), In at 2.02 Å (6 O)", "Bader_charge_e": -0.49}], "trapped_electrons": {"of_the_highest_filled_level": "In with 4 O has 25% (and gains 0.70 e), In with 5 O has 13% (and gains 0.34 e)", "closest_of_those_metals": "In–In at 2.86 Å, against 3.49 in the perfect film"}, "from_the_chosen_site_Å": 0.59, "film's_change": {"furthest_move": "O by 1.19 Å", "move_over_0.5_Å": "1 O", "bonds_broken": "1 In–O", "bonds_made": "1 In–O"}, "atoms_within_3.5_Å_xyz": "H 0.00 0.00 0.00; In -1.56 0.30 -1.09; In 2.02 0.07 0.06; O 0.88 -1.22 1.85; In -1.19 -1.42 1.79; O -0.04 1.07 -2.44; O 1.67 2.18 -0.31; O -2.01 1.94 0.15; O -1.25 -1.61 -2.01; O 2.02 -1.17 -1.71; O -2.75 -0.92 0.43; O -0.70 -3.08 0.18; In 0.48 -2.71 -1.64; O -1.15 0.20 3.21; In 1.31 0.47 3.13; O 0.50 2.51 2.35", "H's_wavenumbers_cm⁻¹": [1365, 786, 639], "trapped_electrons'_Kohn–Sham_level_eV": {"r²SCAN": -0.06, "HSE06": -0.6, "DD-PBE0": -1.29, "HISS": -1.14, "HSE06, relaxed": -0.68}, "formation_energy_eV": {"r²SCAN": 4.56, "HSE06": 4.19, "DD-PBE0": 3.89, "HISS": 4.24, "HSE06, relaxed": 4.15}, "of_which_the_images'_correction_in_r²SCAN_eV": 0.07, "to_add_for_a_free_energy_eV": {"for its O, against 0.2 bar of O₂": {"100 °C": -0.38}, "for its H, against 0.05 bar of H₂": {"100 °C": 0.29}, "note": "Those two gases can't be in equilibrium together. In H₂, water sets a far lower potential for O, which wasn't calculated."}}], "level_(+1/−1)_from_the_conduction_edge_eV": {"r²SCAN": 0.94, "HSE06": 0.79, "DD-PBE0": 0.47, "HISS": 0.5, "HSE06, relaxed": 0.75}, "stable_charge_at_the_conduction_edge,_before_any_hop": {"r²SCAN": "+1", "HSE06": "+1", "DD-PBE0": "+1", "HISS": "+1", "HSE06, relaxed": "+1"}, "those_methods_agree_on_it": true, "formation_energy_of_this_site's_vacancy_with_no_H,_before_any_settling_elsewhere,_by_charge_eV": {"+2": {"r²SCAN": 2.29, "HSE06": 2.3, "DD-PBE0": 2.96, "HISS": 3.35, "HSE06, relaxed": 2.35}, "0": {"r²SCAN": 3.88, "HSE06": 3.65, "DD-PBE0": 3.69, "HISS": 4.2, "HSE06, relaxed": 3.63}}, "energy_of_filling_it_from_H₂,_for_each_H,_with_electrons_at_the_conduction_edge_eV": {"from charge 0 to +1": {"r²SCAN": -1.2, "HSE06": -1.04, "DD-PBE0": -0.75, "HISS": -0.96, "HSE06, relaxed": -0.98}, "from charge +2 to +1": {"r²SCAN": 0.39, "HSE06": 0.32, "DD-PBE0": -0.01, "HISS": -0.12, "HSE06, relaxed": 0.31}}, "notes": ["At charge −1, in r²SCAN, the highest filled level lies over the conduction edge or within 0.3 eV of it, so in a larger cell the band may take its electrons."], "note_on_the_runs": "A run of rough relaxations has up to four, with the time of all and the steps of the longest.", "run_times": ["rough r²SCAN relaxations of a search, in our DFT code, 32 runs (155 atoms): 64 to 1,450 s each on 4 vCPUs (AMD EPYC, Intel Xeon).", "relaxations with a learned potential, and not DFT, 2 runs (155 atoms): 7 s each on one shared H100.", "r²SCAN relaxation and single point, in our DFT code, 3 runs (155 atoms): 181 to 577 s each on 8 vCPUs (AMD EPYC, Intel Xeon).", "single points in HSE06, DD-PBE0, HISS, with the search for lower states, in our DFT code, 3 runs (155 atoms): 37 to 41 s each on one H100.", "HSE06 relaxation and single point, in our DFT code, 3 runs (155 atoms): 22 to 36 s each on one H100.", "r²SCAN force constants by finite differences, in our DFT code, 3 runs (155 atoms): 260 to 356 s each on 8 vCPUs (Intel Xeon).", "the molecule O₂ in each method, in our DFT code (2 atoms): 59 s on one H200.", "the molecule H₂ in each method, in our DFT code (2 atoms): 42 s on one H200.", "single points in r²SCAN, HSE06, DD-PBE0, HISS, with the search for lower states, in our DFT code (155 atoms): 105 s on one H100.", "single points in HSE06, with the search for lower states, in our DFT code (155 atoms): 33 s on one H100."]}